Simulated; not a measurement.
{"formula": "LiSrCoF6", "space_group": "P2_1/c", "property": "orbital make-up of the electronic states", "method": {"name": "r²SCAN+U (U = 2.3 eV on Co), with Löwdin's projections of the states", "program": "our DFT code", "known_error": "In our tests on eleven compounds of Cr to Ni, VASP's U, which acts on other orbitals than our DFT code's, gave the d states 1 to 9 points more of the valence edge, in one made the lowest empty state another band's, and moved the d states' centre up by up to 0.4 eV and the anion's p down by up to 0.6 in the five where those were compared, while another choice of orbitals often changes a share by 10 to 60% of itself."}, "notes": ["Our DFT code projects the states on free atoms' orbitals, made orthogonal by Löwdin's method, and our own script averages over energy, so counts and shares are approximate.", "A shell's centre is the mean energy of the middle 80% of its filled states, over all its element's atoms, and its marks are the means around their 10% and 90% points. Its count includes its share of the bonds, so a formally empty shell has one too.", "What a shell has below the lowest energy that is counted, as in the 2s bands of N, O and F, is left out, so its count can be short.", "Energies are from the valence-band top, and states are counted down to −12 eV. A shell may have gaps between its marks, so its centre is a mean and needn't be a level. Weight in a distant band can pull a mark far out, and the centre too.", "The U lowers the filled states of the shell that it acts on and raises the empty ones, so these figures depend on its size.", "The shares of the highest filled and the lowest empty state are means over any states that are degenerate with them. Those within 0.3 eV can differ, since a flatter band nearby can outweigh that state.", "The rest of the states lies in shells that aren't named, such as most elements' outer s, or in no orbital, as between the atoms. Most metals' empty p shells aren't projected on, so their neighbours' counts and shares take in part of that weight.", "The empty d shell of Sr is projected on for the shares, and not for the counts.", "The d shell of Sr is wide enough to take in part of the neighbours' states, so its weight in the filled states can be too high.", "The remaining notes are on the crystal's structure and ground state.", "In our tests on five chlorides and bromides, the gap in r²SCAN with a U was up to 1.5 eV too narrow. We have tested no fluoride, whose gap may be several eV too narrow.", "r²SCAN+U can choose the wrong magnetic order, or give one to a crystal that really has none."], "caution": "The crystal's structure or ground state is in some doubt; see the notes after the results.", "values": {"filled_shells": {"Co 3d": {"electrons_per_atom": 6.6, "centre_eV": -4.2, "lower_mark_eV": -6.2, "upper_mark_eV": -0.3}, "F 2p": {"electrons_per_atom": 5.7, "centre_eV": -1.97, "lower_mark_eV": -3.6, "upper_mark_eV": -0.8}}, "shares_within_0.3_eV_of_the_valence_band_top_percent": {"F 2p": 63, "Co 3d": 35, "Sr 4d": 1, "the rest": 1}, "shares_within_0.3_eV_of_the_conduction_band_bottom_percent": {"Co 3d": 88, "F 2p": 12, "the rest": 1}, "shares_of_the_highest_filled_state_percent": {"Co 3d": 50, "F 2p": 49, "the rest": 1}, "shares_of_the_lowest_empty_state_percent": {"Co 3d": 87, "F 2p": 12, "the rest": 1}}, "structure": {"cell": {"a": 5.317, "b": 8.605, "c": 10.236, "beta": 93.13}, "sites": [["Li", "4e", 0.2085, 0.0793, 0.2525], ["Sr", "4e", 0.2514, 0.7, 0.501], ["Co", "4e", 0.2934, 0.0825, 0.7415], ["F", "4e", 0.0228, 0.0443, 0.863], ["F", "4e", 0.1127, 0.2334, 0.6364], ["F", "4e", 0.1376, 0.5833, 0.1529], ["F", "4e", 0.3842, 0.2439, 0.3476], ["F", "4e", 0.4081, 0.5965, 0.8547], ["F", "4e", 0.5137, 0.5358, 0.3646]], "relaxed_in": "r²SCAN+U (U = 2.3 eV on Co)", "starting_structure": "a measured one from the Crystallography Open Database"}, "ground_state": {"method": "r²SCAN+U", "program": "our DFT code", "energy_above_hull_meV_per_atom": 0, "magnetic_order": "antiferromagnetic", "kind_of_order_is_decided_in_this_method": false}, "notes_on_the_results": {"notes": ["The remaining notes are on the crystal's structure and ground state.", "The magnetic order is undecided, since the lowest states are too close to rank with confidence.", "The electrons with a U may settle in several states, and this is the lowest that a search found in this cell."]}, "run_times": {"this_property": ["Our DFT code, r²SCAN+U single point with density of states, 2 runs (72 atoms, 3×3×3 k-mesh, 252-point k-mesh for the density of states, spin-polarised): 9.6 to 12 min each on 16 vCPUs (AMD EPYC).", "Of these, the runs added for the analysis of the shells (methods run: r²SCAN+U) used 3.3 vCPU-hours.", "Of these, the runs added for the analysis of the band edges (methods run: r²SCAN+U) used 2.6 vCPU-hours.", "A calculation may also rest on runs that weren't added for it."]}}